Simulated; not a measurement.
{"formula": "BaMgO2", "space_group": "P4/nmm", "property": "point defect", "of": {"defect": "Cl on O's site", "site": ["O", "2c", 0.25, 0.25, 0.6609]}, "method": {"name": "r²SCAN supercell at one k-point, searched from several starting structures in PBEsol, relaxed in VASP, given its energies by single points in our DFT code, corrected for its size, and set against HSE06's band edges", "program": "VASP 6.6.1 for the supercells' structures, with our DFT code for their energies, our DFT code for the band edges and the permittivity, and pydefect 0.10.1 for the correction", "known_error": "Twenty donors' levels were 0.15 eV from measured ones on average, but the seven deeper than 0.1 eV were 0.4 off and the worst 1.4; formation energies were 0.5 eV off for Schottky and Frenkel pairs, nearly all in halides, and a like calculation of neutral oxygen vacancies was 0.8 eV off. All those tests but the oxygen vacancies' had VASP's energies for the supercells, and not our DFT code's. The cells weren't relaxed again in our DFT code, which would usually change the energies only slightly."}, "notes": ["The remaining notes are on the crystal's structure and ground state.", "The gap in r²SCAN is typically 20 to 30% too narrow, by our tests."], "caution": "Some of these results are doubtful; see the notes after them.", "values": {"host_band_gap_eV": 4.19, "stable_charges": [1, 0], "further_charges_may_be_stable": true, "transition_levels": [{"charges": "+1/0", "above_valence_band_eV": 4.17, "below_conduction_band_eV": 0.02, "kind": "shallow donor"}], "formation_energy_with_fermi_level_at_valence_band_top_eV": {"+1": -1.85, "0": 2.32}, "formation_energy_with_fermi_level_in_mid_gap_eV": 0.24, "growth_for_these_energies": {"favours_the_defect": "most", "chemical_potentials_from_elements_at_0_K_eV": {"Cl": -4.55, "O": -5.46}, "in_equilibrium_with": ["the phases into which the crystal would decompose, in its place", "solid BaO from the Materials Project", "solid Ba₂O from our own calculations", "solid Ba₂OCl₂ (structure by analogy)"]}}, "structure": {"origin_choice": 2, "cell": {"a": 3.935, "c": 7.799}, "sites": [["Ba", "2c", 0.25, 0.25, 0.3227], ["Mg", "2c", 0.25, 0.25, 0.921], ["O", "2a", 0.75, 0.25, 0], ["O", "2c", 0.25, 0.25, 0.6609]], "relaxed_in": "r²SCAN", "starting_structure": "a calculated one from the Alexandria database"}, "ground_state": {"method": "r²SCAN", "program": "our DFT code", "energy_above_hull_meV_per_atom": 35, "magnetic_order": "none"}, "notes_on_the_results": {"notes": ["Charges from +1 to −1 were calculated, in a supercell of 64 atoms whose images lie 11.1 Å apart. There, at one mean-value k-point, away from Γ, VASP relaxed ten defect structures with PBEsol, and then, with r²SCAN, the best at each charge that the defect held. A relaxation stops, often at its first step in the second functional, once it is predicted to gain under 4 meV more in the first or 8 meV in the second, and that gain is counted. One that runs out of steps may have up to 50 meV left. The size correction (after Kumagai and Oba) uses a static permittivity of 19.3 to 19.4 by axis. Of two sites it is on the one that is lowest at a charge of +1, by 1.20 eV in PBEsol. Its other charges were started only there, and on another site its levels may differ.", "Aligned by the mean electrostatic potential, HSE06's valence-band top lies 0.80 eV below r²SCAN's, and its conduction-band bottom 0.25 eV above r²SCAN's, whose gap is 3.14 eV with the supercell's settings. Unless it is said below, a deep level stays put while those edges move, so its depth changes by that edge's shift.", "The formation energies and levels are from single points in our DFT code with r²SCAN, at the same k-point, on the structures that VASP relaxed: the perfect cell's and the defect's at a charge of +1. The elements' energies are our DFT code's too, as the chemical potentials are. The structures, the spins, the orbitals that decide which states count and the band masses are VASP's. So are r²SCAN's own gap and band edges above.", "The level (+1/0) is shallow: no deeper state of its electron was found by a search that began in PBEsol, and a hydrogen-like model with a calculated band mass of 0.49 free-electron masses binds it by roughly 0.018 eV.", "At a charge of +1, it has 1 Mg at 2.39 Å and 5 Ba at 2.88 to 3.00 Å, where O had 1 Mg at 2.03 Å and 5 Ba at 2.64 to 2.79 Å.", "These energies put the crystal 35 meV per atom above its competing phases of other formulas, so it is taken as level with them, which narrows the chemical potentials' range or fixes them.", "At a charge of −1 the extra electrons spread widely from each of the search's usual starting structures that settled in PBEsol, whose conduction band lies too low. So three distorted starting structures were relaxed again at a k-point where that band lies 0.69 eV higher. None gave a settled structure with those electrons localised in the gap. A DX centre isn't ruled out.", "Cl₂ and O₂ are taken as no richer than at 1000 K and 1 bar, and all else is at 0 K. With the Fermi level less than 1.85 eV above the valence-band top its energy is below zero, so it would form until it had pushed the Fermi level back. The supercell's shape and volume were held, and the strain around this Cl reaches its images, so the formation energies may be too high or too low.", "Only the nearest neighbours are listed, so longer bonds may be left out. HSE06 often makes so wide a gap too narrow, by a few tenths of an eV or, in the widest, by over 2 eV, so levels may lie further from one edge or both than is given, and one just inside the true gap may be missed. The edges' error also passes into the formation energies of charged states, and of those with a shallow or localised carrier."]}, "run_times": {"this_property": ["Our DFT code, r²SCAN single point (8 atoms, 64 k-points): 3 s on 4 vCPUs (AMD EPYC).", "Our DFT code, HSE06 single point with band energies (8 atoms, 75 k-points, bands at 3 k-points): 34 s on 16 vCPUs (Intel Xeon).", "Our DFT code, r²SCAN single point with band energies (8 atoms, 144 k-points, bands at 4 k-points): 4 s on 4 vCPUs (AMD EPYC).", "Our DFT code, r²SCAN DFPT Γ-point phonons, permittivity and Born charges with their ground state (8 atoms, 64 k-points, further k-points of its own for the field's response): 36 s on 4 vCPUs (AMD EPYC).", "pydefect, finite-size charge corrections, 10 runs: 1 to 3 s each on 4 vCPUs (Intel Xeon), summing to 20 s.", "Our DFT code, r²SCAN single point, 2 runs (64 atoms, 1 k-point): 32 s (charged cell) and 44 s on 4 vCPUs (Intel Xeon).", "Its runs, timed or not, include those on the perfect crystal, and any on an element, but not those behind its hull of competing phases."]}}